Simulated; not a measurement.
{"formula": "Ac3MnGa2O9", "space_group": "C2/m", "property": "relaxed structure and formation energy", "method": {"name": "r²SCAN+U (U = 1.7 eV on Mn)", "program": "dft", "known_error": "On oxides and halides with a U in our tests, it missed measured formation enthalpies by 0.03 eV per atom and volumes by 1% on average."}, "notes": ["A learned potential took the relaxation's first steps, and DFT finished it. No distortion of lower symmetry was looked for, except any that an order of spins or orbitals brings, so the crystal may be unstable against one.", "The values with spin–orbit coupling rest on a further run, with no atom moved and the spins started along c. All the others leave it out.", "The hull is built from a list of measured and predicted phases of these elements, in the same method. Most of those were relaxed by a learned potential and then loosely by DFT, which in a few left the potential's cell as it was.", "The energies of the metals with a U, and of O₂, F₂ and Cl₂, each have a shift that is fitted to measured formation enthalpies.", "A label such as Ac1 counts that element's sites, in the structure's order.", "The formation energy is relative to Mn's fitted energy, α-Ga, fcc Ac and O₂'s fitted energy.", "Our list of phases has no other structure of this formula, so none was compared.", "Actinium has no stable isotope, so this crystal is radioactive.", "In our tests on oxides, the gap in r²SCAN with a U missed measured ones by 0.5 eV on average, and was about as often too wide as too narrow.", "r²SCAN+U can choose the wrong magnetic order, or give one to a crystal that really has none.", "With a U, an order of the d orbitals can distort a crystal far more than it really does."], "caution": "Some of these results are doubtful; see the notes after them.", "structure": {"cell": {"a": 9.794, "b": 5.549, "c": 6.854, "beta": 91.24}, "sites": [["Mn", "2a", 0, 0, 0], ["Ga", "4i", 0.3362, 0, 0.6653], ["Ac", "2c", 0, 0, 0.5], ["Ac", "4i", 0.3322, 0, 0.1673], ["O", "2d", 0, 0.5, 0.5], ["O", "4f", 0.25, 0.25, 0.5], ["O", "4i", 0.1852, 0, 0.8394], ["O", "8j", 0.072, 0.2463, 0.1724]], "relaxed_in": "r²SCAN+U (U = 1.7 eV on Mn)", "before_relaxation": {"source": "a calculated one from the Alexandria database", "space_group": "P-3m1", "cell": {"a": 5.643, "c": 6.917}, "sites": [["Mn", "1a", 0, 0, 0], ["Ga", "2d", "1/3", "2/3", 0.3356], ["Ac", "1b", 0, 0, 0.5], ["Ac", "2d", "1/3", "2/3", 0.8349], ["O", "3f", 0.5, 0, 0.5], ["O", "6i", 0.1684, 0.8316, 0.1677]]}}, "values": {"formation_energy_eV_per_atom": -3.022, "energy_above_hull_meV_per_atom": 19, "band_gap_eV": 0.67, "gap_is_direct": false, "least_direct_gap_eV": 1.13, "density_g_per_cm3": 9.09, "volume_Å3_per_atom": 12.41, "magnetic_order": "ferromagnetic", "kind_of_order_is_decided_in_this_method": false, "net_moment_μB_per_formula_unit": 4.0, "formation_energy_with_spin_orbit_eV_per_atom": -3.016, "band_gap_with_spin_orbit_eV": 0.67, "dimensions_of_bonding": 3, "is_polar": false, "nearest_neighbours_Å": {"Ga–O": 1.92, "Mn–O": 1.93, "Ac–O": 2.64}, "neighbours": {"Mn": "6 O (4 at 1.93 and 2 at 2.14 Å) [MnO₆ octahedron, uneven bonds]", "Ga": "6 O at 1.92 to 2.00 Å [GaO₆ octahedron]", "Ac1 and Ac2": "12 O at 2.64 to 2.92 Å [AcO₁₂ cuboctahedron]", "O1 and O2": "2 Ga at 1.97 to 1.98 Å (180° apart) and 4 Ac at 2.77 to 2.81 Å", "O3 and O4": "1 Ga at 1.92 to 2.00 Å, 1 Mn at 1.93 to 2.14 Å (Ga–O–Mn 172 to 174°) and 4 Ac at 2.64 to 2.92 Å"}, "shortest_distances_of_other_pairs_Å": {"Ga–Ac": 3.41, "Mn–Ac": 3.43, "Mn–Ga": 3.92, "Ac–Ac": 3.92, "Ga–Ga": 3.94}, "lowest_mixture_of_other_formulas": [{"formula": "AcGaO3", "space_group": "Pm-3m", "share_of_atoms": 0.667, "formation_energy_eV_per_atom": -3.052, "structure_is_from": "the Materials Project"}, {"formula": "AcMnO3", "space_group": "R-3c", "share_of_atoms": 0.333, "formation_energy_eV_per_atom": -3.02, "structure_is_by_analogy": true}], "energy_above_that_mixture_meV_per_atom": 19}, "notes_on_the_results": {"notes": ["The crystal's relaxation began in space group P-3m1 with 15 atoms in the primitive cell, and didn't keep that symmetry.", "Through its 6 O, Mn shares faces with 8 Ac, and corners with 6 Ga. Through its 6 O, Ga shares faces with 8 Ac, and corners with 3 Mn and 3 Ga (Ga–O–Ga 180°). Through its 12 O, Ac1 shares faces with 2 Mn, 6 Ga and 6 Ac, and corners with 12 Ac. Through its 12 O, Ac2 shares faces with 3 Mn, 5 Ga and 6 Ac, and corners with 12 Ac.", "The magnetic order is undecided, since the lowest states are too close to rank with confidence.", "The gap depends on the order: in r²SCAN+U and on the same k-points, another state, with opposed spins and no net moment, has a gap that is 0.30 eV wider.", "Occupations of the d shells' natural orbitals, out of 1 for each spin, with U = 1.7 eV on Mn: Mn, majority 0.99 × 3, 0.98, 0.45 and minority 0.24, 0.16, 0.09, 0.08, 0.07.", "The electrons with a U may settle in several states, and this is the lowest that a search found in this cell. The orbitals with a U have less symmetry than the starting structure, and the atoms were free to follow.", "The band gap is indirect, from the zone-boundary point k = (0, 0, 0.5) to a point near k = (0, 0.52, 0.5). Both edges of the gap belong to the majority spin. The least direct gap within one spin lies at a point near k = (0, 0.42, 0.49). Here k is in the reciprocal axes of the conventional cell."]}, "run_times": {"relaxation_and_ground_state": ["The learned potential PET-OMat, first guess at the structure, which DFT may not use (15 atoms): 10 s on 4 vCPUs (AMD EPYC).", "r²SCAN+U single point, 12 runs (15 atoms, spin-polarised): from 16 s (36 k-points, light settings) to 89 s (4×4×4 k-mesh) on 4 vCPUs (Intel Xeon), summing to 11 min.", "r²SCAN+U single point, 21 runs (spin-polarised): from 15 s (30 atoms, 72 k-points, light settings) to 5.8 min (60 atoms, 60 k-points) on 16 vCPUs, summing to 27 min.", "r²SCAN+U search for the lowest filling of the orbitals, 3 runs (15 atoms, 18 k-points, spin-polarised, light settings): 11 s to 4.4 min each on 4 vCPUs (Intel Xeon), summing to 4.8 min.", "r²SCAN+U relaxation, 6 runs (spin-polarised): from 70 s (15 atoms, 240 k-points, 2 steps) to 40 min (60 atoms, 48 k-points, 15 steps) on 16 vCPUs (Intel Xeon), summing to 74 min.", "r²SCAN+U relaxation (60 atoms, 90 k-points, spin-polarised, 6 steps): 24 min on 32 vCPUs (Intel Xeon).", "r²SCAN+U single point with band energies, 4 runs (15 atoms, spin-polarised): from 26 s (60 k-points, bands at 18 k-points) to 1.7 min (360 k-points, bands at 193 k-points) on 16 vCPUs (Intel Xeon), summing to 4.8 min.", "r²SCAN+U+SOC single point with band energies (15 atoms, 60 k-points, bands at 18 k-points): 2.2 min on 16 vCPUs (Intel Xeon).", "Together these used 43 vCPU-hours."]}}